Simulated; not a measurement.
{"formula": "Ca3Ag8Au", "space_group": "R3m", "property": "Mössbauer parameters", "of": {"nucleus": "197Au"}, "method": {"name": "r²SCAN", "program": "dft", "known_error": "Those of linear gold(I) were 11 to 38% too small, and those of square-planar gold(III) up to 1.9 mm/s off, most of all where the measured one is near zero."}, "notes": ["Spin–orbit coupling is left out, which can move the gradients at and beside Au. In our tests it moved some heavy elements' by next to nothing, and Bi's in Bi₂Se₃ by over half.", "The line was fitted to shifts from −1.47 to +2.45 mm/s, so one outside that range may be further off."], "structure": {"cell": {"a": 5.6, "c": 27.651}, "sites": [["Ca", "3a", 0, 0, 0], ["Ca", "3a", 0, 0, 0.1307], ["Ca", "3a", 0, 0, 0.5216], ["Ag", "3a", 0, 0, 0.32], ["Ag", "3a", 0, 0, 0.8202], ["Ag", "9b", 0.1667, 0.8333, 0.403], ["Ag", "9b", 0.1679, 0.8321, 0.9037], ["Au", "3a", 0, 0, 0.6382]], "relaxed_in": "r²SCAN", "starting_structure": "a calculated one from the Alexandria database"}, "values": {"sites": {"Au": {"isomer_shift_mm_per_s": null, "quadrupole_splitting_mm_per_s": -0.05}}}, "ground_state": {"method": "r²SCAN", "program": "dft", "energy_above_hull_meV_per_atom": 70, "magnetic_order": "none"}, "notes_on_the_results": {"notes": ["The parameters are for atoms at rest. Velocities are for the γ ray of 77.3 keV. The splitting has the sign of eQVzz, for the ground level's tabulated quadrupole moment Q of +547 mb (Stone, IAEA, INDC(NDS)-0833, 2021).", "At Au the isomer shift comes out as +2.62 mm/s.", "At Au, a coarser mesh of k-points changes the quadrupole splitting by 0.02 mm/s.", "So its gradient, in 10²¹ V/m², isn't given as a value: Vzz = −0.45 along c (towards a neighbouring Ca) and η = 0.", "By Löwdin's projections in the DFT code, Au's d orbitals hold 9.79 electrons, and dxy + dx²−y² − (dxz + dyz)/2 − dz² is 0.00, with z along the axis of Vzz. These counts move charge from anions to cations, so they compare only between sites with like neighbours, and to about 0.03 electron. A positive imbalance makes Vzz more positive, but uneven p orbitals, which aren't counted, often outweigh it.", "The isomer shift is against a source in Pt, from the density at the nucleus by a straight line that is fitted to the measured shifts of 12 sites. It misses those by nearly a fifth of their range, so the shift isn't given as a value."]}, "run_times": {"this_property": ["r²SCAN single point with electric field gradients (12 atoms, 864 k-points): 2.8 min on 4 vCPUs (Intel Xeon).", "r²SCAN single point with electric field gradients on a coarser k-mesh as a check (12 atoms, 392 k-points): 62 s on 4 vCPUs (Intel Xeon).", "r²SCAN single point (12 atoms, 392 k-points): 2.2 min on 4 vCPUs (Intel Xeon).", "Together these used 24 vCPU-minutes."]}}